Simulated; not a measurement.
{"formula": "CdBeO2", "space_group": "Pna2_1", "property": "band gap", "method": {"name": "HSE06, without phonons or spin–orbit coupling, but for the values that name the coupling", "program": "dft", "known_error": "In our tests on 31 oxides and halides of Zn, Cd, Ga, In, Ge, Sn or Sb, HSE06's gap was nearly always narrower than the measured one, by 0.55 eV on average."}, "notes": ["Coordinates of k are in the reciprocal axes of the conventional cell."], "values": {"band_gap_eV": 2.9, "gap_type": "indirect", "valence_top_at": "zone-boundary point k = (0, 0.5, 0.5)", "conduction_bottom_at": "Γ", "least_direct_gap_eV": 3.11, "least_direct_gap_at": "Γ", "band_gap_with_spin_orbit_eV": 2.9}, "structure": {"cell": {"a": 5.225, "b": 6.414, "c": 5.013}, "sites": [["Cd", "4a", 0.0908, 0.1221, 0], ["Be", "4a", 0.0632, 0.6252, 0.0069], ["O", "4a", 0.0272, 0.5759, 0.3282], ["O", "4a", 0.1252, 0.1712, 0.4382]], "relaxed_in": "r²SCAN", "starting_structure": "a calculated one from the Alexandria database"}, "ground_state": {"method": "r²SCAN", "program": "dft", "energy_above_hull_meV_per_atom": 90, "band_gap_eV": 1.91, "magnetic_order": "none"}, "notes_on_the_results": {"notes": ["Spin–orbit coupling doesn't change the gap in r²SCAN on this structure, and so is taken not to change HSE06's."]}, "run_times": {"this_property": ["HSE06 single point with band energies (16 atoms, 64 k-points, bands at 1 k-point): 38 s on 16 vCPUs (AMD EPYC).", "r²SCAN+SOC single point with band energies (16 atoms, 72 k-points, with a search for the band edges over many further k-points): 33 s on 16 vCPUs (AMD EPYC).", "Together these used 19 vCPU-minutes.", "Of these, the runs added for a study of the band edges with spin–orbit coupling (methods run: r²SCAN+SOC) used 8.8 vCPU-minutes.", "A calculation may also rest on runs that weren't added for it."]}}